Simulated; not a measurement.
{"property": "adsorption energy", "adsorbate": "ZnEt2", "adsorbate_name": "diethylzinc", "adsorbate_formula": "C4H10Zn", "surface": "bare amorphous HfO₂", "series": ["Adsorption of ZnEt2 on bare HfO₂, changing its form and face", "Adsorption of ZnEt2 on amorphous HfO₂, changing how the surface is ended"], "definition": "The energy of the slab with one adsorbate, less those of the relaxed clean slab and the free adsorbate, so that a negative one means binding. It has no zero-point, thermal or spin–orbit term.", "method": "Plane-wave PAW DFT, with a dipole correction and Gaussian smearing of 0.01 eV, extrapolated to none. r²SCAN+rVV10 relaxed the slabs at a cutoff of 570 eV with the Γ point. rev-vdW-DF2, RPBE-D3, HSE06-D3 and ωB97M-V are self-consistent single points on those structures, at 510 eV (570 for ωB97M-V). D3 is the dftd3 library's, with zero damping for RPBE and Becke–Johnson damping for HSE06. The free adsorbate is in a box, at Γ, relaxed from a conformer that the learned potential OrbMol chose. The DFT code's cutoffs are the middle of a smooth edge, and its single points have its search for lower electronic states. The slab's runs have no spin, and that with the adsorbate was tested for a magnetic state.", "slab": "The slab was cut from a glass that the learned potential PET-MAD-S 1.6 quenched from the melt, and that r²SCAN+rVV10 relaxed to zero stress. Its lower part is held, and carries three split water molecules. That potential placed the water, and annealed the slab, and r²SCAN+rVV10 then chose among several forms. Its cell has 59 O, 28 Hf and 6 H, and one adsorbate on one side, which is 0.84 per nm².", "search": "The learned potential PET-MAD with D3 and another learned potential proposed poses from 240 starts and 48 further moves. DFT took a few steps in 12 trials, and went on to relax 7. The search was for the whole molecule, and didn't look for its reactions, whose products may lie much lower. Starts were put in contact, so a barrier may lie between the gas and a structure here.", "known_errors": "Against 25 measured energies of small molecules on bare MgO, TiO₂ and ZnO, r²SCAN+rVV10 passed our check. It missed them by 0.12 eV on average (20% of their mean), always binding too strongly, and changes between like cases by 0.08 eV (23%). The other methods' errors in the energies were 9% in rev-vdW-DF2, 17% in RPBE-D3, 24% in HSE06-D3 and 19% in ωB97M-V. None of those adsorbates had Zn, so this case counts as unchecked. In 76 adsorptions of molecules on silicon and, less often, its oxide and nitride, mostly weak ones, the mean differences from our values corrected to CCSD(T) were 8% (0.05 eV) for r²SCAN+rVV10, 10% for rev-vdW-DF2, 12% for ωB97M-V, 15% for RPBE-D3 and 17% for HSE06-D3. In 70 random cases, two searches that were at least as thorough as this one differed by over 0.05 eV in five (by up to 1.2 eV, or about 50%), and in a sixth only one of them found a minimum with the molecule whole. So a lower structure is missed in a few per cent or more. In 25 cases, 1.3 to 2 times the area moved the energy by 0.02 eV on average (1%), and 0.19 at most. In 27 cases on nine crystalline faces, a slab half as thick again moved it by 0.01 eV on average (1%) and 0.08 at most, but on rutile TiO₂(110) the thickness moved it by up to 0.3 eV (12%). ", "notes": ["This is one patch of 1.2 nm² of one glass, whose sites differ from each other and from other patches'."], "adsorption_energy_eV": {"r²SCAN+rVV10": -1.8, "rev-vdW-DF2": -1.3, "RPBE-D3": -1.15, "HSE06-D3": -1.9, "ωB97M-V": -1.86}, "agreement": "The 5 functionals agree on the sign. They span 0.75 eV, or 42% of r²SCAN+rVV10's value.", "lower_product_from_another_start": {"about": "So in r²SCAN+rVV10 the whole adsorbate is at best metastable. The barrier to this wasn't calculated and may be high, and other products may lie lower.", "binding": "It is split into C2H5Zn (bonded to the surface's O) and C2H5 (bonded to the surface's Hf). Within the adsorbate 1 Zn–C bond opened.", "energy_from_the_same_zero_eV": {"r²SCAN+rVV10": -2.21, "rev-vdW-DF2": -1.73, "RPBE-D3": -1.65, "HSE06-D3": -2.32, "ωB97M-V": -2.29}}, "log10_of_the_desorption_rate_per_s": {"about": "Only an estimate, which takes the binding energy for the barrier. Its prefactor of 1e16 per second is assumed, and could be off by two or three powers of ten. Each 0.1 eV of error in the energy is about another, and r²SCAN+rVV10 mostly binds too strongly, so the true rate is probably higher, and may lie outside the range. A reaction may come first.", "150 °C": {"r²SCAN+rVV10": -5, "range_over_the_functionals": [-7, 2]}, "300 °C": {"r²SCAN+rVV10": 0, "range_over_the_functionals": [-1, 6]}}, "in_r²SCAN+rVV10": {"geometry": {"about": "A bond here is a distance within 0.4 Å of the sum of two covalent radii, or 0.3 Å with H.", "binding": "1 of its C is bonded to 1 Hf of the surface; its Zn is bonded to 2 O of the surface; 1 of its H is bonded to 1 Hf of the surface.", "bonds_to_the_surface": {"adsorbate C (which had bonds to 1 C, 2 H and 1 Zn) to surface Hf (which had bonds to 5 O)": {"ang": [2.33], "bond_index_ICOBI": [0.61]}, "adsorbate Zn (which had bonds to 2 C) to surface O (which had bonds to 2 Hf)": {"ang": [2.06], "bond_index_ICOBI": [0.16]}, "adsorbate H (which had bonds to 1 C) to surface Hf (which had bonds to 5 O)": {"ang": [2.3], "bond_index_ICOBI": [0.06]}, "adsorbate Zn (which had bonds to 2 C) to surface O (which had bonds to 3 Hf)": {"ang": [2.12], "bond_index_ICOBI": [0.09]}}, "height_of_its_lowest_C_over_the_outermost_O_ang": 0.33, "its_most_changed_bonds_free_and_adsorbed_ang": {"Zn–C": [[1.93, 2.219], [1.93, 1.957]], "C–H": [[1.096, 1.11], [1.096, 1.108], [1.092, 1.096], [1.094, 1.096]], "C–C": [[1.534, 1.545], [1.534, 1.533]]}, "angles_free_and_adsorbed_deg": {"at its bonded Zn": [[179.8], [124.7]]}, "largest_move_in_the_slab_but_for_H_ang": {"O": 0.29}, "shortest_distance_to_its_periodic_images_ang": 5.17}, "parts_of_the_energy_eV": {"straining_the_slab": 0.95, "straining_the_adsorbate": 1.46, "between_its_periodic_images_without_the_slab": -0.01, "joining_the_two_in_those_shapes": -4.2}, "rVV10's_term_within_the_whole_eV": -0.5, "bader_charges_e": {"net_on_the_adsorbate's_atoms": 0.08, "at_its_closest_bonds_before_and_after": {"adsorbate C (which had bonds to 1 C, 2 H and 1 Zn)": [-0.31, -0.54], "surface O (which had bonds to 2 Hf)": [-1.26, -1.32], "adsorbate H (which had bonds to 1 C)": [-0.03, -0.02], "surface Hf (which had bonds to 5 O)": [2.67, 2.66]}}, "dipole_of_the_free_adsorbate_debye": 0.04, "shift_of_the_vacuum_level_on_adsorption_eV": -0.08, "other_relaxed_structures": [{"binding": "1 of its C is bonded to 1 Hf of the surface; 1 of its H is bonded to 1 Hf of the surface; its Zn is bonded to 2 O of the surface.", "closest_bonds": ["adsorbate C (which had bonds to 1 C, 2 H and 1 Zn) to surface Hf (which had bonds to 5 O), 2.35 Å", "adsorbate H (which had bonds to 1 C) to surface Hf (which had bonds to 5 O), 2.29 Å"], "energy_from_the_same_zero_eV": -1.79}, {"binding": "Its Zn is bonded to 1 Hf and 1 O of the surface; 2 of its C are each bonded to 1 Hf of the surface; 1 of its H is bonded to 1 Hf of the surface.", "closest_bonds": ["adsorbate Zn (which had bonds to 2 C) to surface Hf (which had bonds to 6 O), 3.03 Å", "adsorbate C (which had bonds to 1 C, 2 H and 1 Zn) to surface Hf (which had bonds to 6 O), 2.57 Å"], "energy_from_the_same_zero_eV": -1.72}], "structure": {"about": "In Å, from the slab's nearest atom, with z along the outward normal.", "cell_ang": [[11.045, 0.0, 0.0], [-0.301, 10.819, 0.0], [0.0, 0.0, 35.0]], "adsorbate": ["Zn -1.10 -1.42 1.03", "C 1.05 -2.62 1.95", "C 0.22 -3.18 0.78", "H 1.89 -3.28 2.18", "H 1.46 -1.64 1.71", "H 0.45 -2.52 2.86", "H -0.09 -4.20 1.08", "H 0.99 -3.36 -0.01", "C -3.78 -1.27 2.07", "C -2.33 -1.15 2.52", "H -3.98 -2.25 1.62", "H -4.50 -1.16 2.90", "H -4.03 -0.52 1.32", "H -2.16 -0.16 2.97", "H -2.12 -1.88 3.31"], "nearest_atoms_of_the_slab": ["O 0.00 0.00 0.00", "O -2.11 -1.84 -0.79", "Hf -0.97 -3.64 -1.17", "O 0.30 -5.28 -1.36", "O 3.12 -4.78 -0.32", "O -4.46 0.00 -1.23", "O -0.04 -2.35 -2.40", "O -4.59 -3.68 -0.99", "O -2.15 -5.46 -0.79", "Hf -0.78 -0.31 -1.90", "O 3.22 0.47 0.04", "Hf 1.98 -6.36 -0.91", "Hf -3.91 -1.90 -1.86", "Hf 1.50 1.37 -0.34", "Hf -6.49 0.33 -1.38", "Hf 4.45 -3.96 -1.45", "O 1.34 -7.66 0.45"]}}, "orbital_levels_from_the_vacuum_eV": {"about": "A thin slab's edges differ from a thick crystal's, and may be those of either face. An empty level within 1.2 eV of the vacuum is left out.", "r²SCAN+rVV10": {"clean_slab_over_the_whole_zone": {"highest_filled": -7.07, "lowest_empty": -2.8}, "free_adsorbate": {"highest_filled": -5.64}, "with_the_adsorbate_on_the_mesh": {"highest_filled": -5.61, "lowest_empty": -2.6, "shares_of_those_on_the_adsorbate": [0.9, 0.01]}}, "HSE06": {"clean_slab_over_the_whole_zone": {"highest_filled": -7.76, "lowest_empty": -2.43}, "free_adsorbate": {"highest_filled": -6.17}, "with_the_adsorbate_on_the_mesh": {"highest_filled": -6.15, "lowest_empty": -2.23, "shares_of_those_on_the_adsorbate": [0.92, 0.01]}}}, "runs_below": "They are those on the slab with its adsorbate, and any that ran out of memory. The references' had like inputs, and are left out with their warnings. The first steps were stopped after six on purpose, which the DFT code can call a failure.", "run_times": ["run in the DFT code that needed more memory, 8 runs: 34 to 1,489 s each on 8 vCPUs (AMD EPYC, Intel Xeon).", "relaxations with a learned potential, and not DFT (108 atoms): 41 s on one shared H100.", "search for poses with the learned potential PET-MAD-S 1.6.0 and D3 (108 atoms): 808 s on 16 vCPUs (Intel Xeon).", "r²SCAN+rVV10 first steps from several poses in the DFT code, 4 runs (108 atoms): 201 to 954 s each on 8 vCPUs (AMD EPYC, Intel Xeon).", "r²SCAN+rVV10 relaxation, 7 runs (108 atoms): 138 to 728 s each on 8 vCPUs (AMD EPYC, Intel Xeon).", "r²SCAN+rVV10 single point, 4 runs (108 atoms): 143 to 307 s each on 16 vCPUs (AMD EPYC, Intel Xeon).", "rev-vdW-DF2 and RPBE single points, 2 runs (108 atoms): 51 to 58 s each on 8 vCPUs (AMD EPYC).", "HSE06 single point, 2 runs (108 atoms): 659 to 674 s each on 8 vCPUs (AMD EPYC).", "ωB97M-V single point, 2 runs (108 atoms): 1,014 to 1,677 s each on 16 vCPUs (AMD EPYC, Intel Xeon)."]}